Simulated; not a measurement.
{"formula": "PbHSe", "space_group": "P2_1/c", "property": "relaxed structure and formation energy", "method": {"name": "r²SCAN+rVV10", "program": "dft", "known_error": "On layered crystals in our tests, it missed measured formation enthalpies by 0.08 eV per atom and volumes by 1.9% on average. Its competing phases and elements may have used any of our builds. Put on one zero, their energies agreed within 0.13 meV per atom in nine of ten, but about one magnetic run in fifty ended in another state."}, "notes": ["A learned potential took the relaxation's first steps, and DFT finished it. No distortion of lower symmetry was looked for, except any that an order of spins or orbitals brings, so the crystal may be unstable against one.", "The values with spin–orbit coupling rest on a further run, with no atom moved. All the others leave it out. In our tests on four compounds of Pb, formation energies lay 0.12 eV per atom below measured enthalpies on average without the coupling, and 0.03 below with it.", "The hull is built from a list of measured and predicted phases of these elements, in the same method. Most of those were relaxed by a learned potential and then loosely by DFT, which in a few left the potential's cell as it was.", "Without spin–orbit coupling, which lowers free atoms of Tl, Pb, Bi and Po, the cohesive energy is too high.", "The formation energy leaves out zero-point energy, which matters with so much hydrogen.", "The formation energy is relative to fcc Pb, H₂ molecules and trigonal Se.", "Our list of phases has no other structure of this formula, so none was compared.", "Without spin–orbit coupling, the gap in r²SCAN+rVV10 of a compound of Pb, Bi or Po can be far wider than the real one, as it is in PbTe and Bi₂Te₃.", "With spin–orbit coupling a gap in r²SCAN+rVV10 is usually too narrow, so it needn't be nearer the real one than the gap without."], "values": {"formation_energy_eV_per_atom": -0.362, "energy_above_hull_meV_per_atom": 85, "cohesive_energy_eV_per_atom": 3.08, "band_gap_eV": 1.58, "gap_is_direct": true, "least_direct_gap_eV": 1.58, "density_g_per_cm3": 5.87, "volume_Å3_per_atom": 27.1, "magnetic_order": "none", "formation_energy_with_spin_orbit_eV_per_atom": -0.299, "band_gap_with_spin_orbit_eV": 1.12, "least_direct_gap_with_spin_orbit_eV": 1.12, "dimensions_of_bonding": 2, "is_polar": false, "nearest_neighbours_Å": {"H–H": 0.75, "Pb–Se": 2.8}, "neighbours": {"Pb": "5 Se (1 at 2.80, 3 at 3.08 and 1 at 3.09 Å) [PbSe₅ square pyramid]", "H": "1 H at 0.75 Å", "Se": "5 Pb (1 at 2.80, 3 at 3.08 and 1 at 3.09 Å)"}, "lowest_mixture_of_other_formulas": [{"formula": "PbSe", "space_group": "Fm-3m", "share_of_atoms": 0.667, "formation_energy_eV_per_atom": -0.669, "structure_is_from": "the Materials Project"}, {"formula": "H2", "space_group": "I4/mmm", "share_of_atoms": 0.333, "formation_energy_eV_per_atom": -0.004, "structure_is_from": "the Materials Project"}], "energy_above_that_mixture_meV_per_atom": 85}, "structure": {"cell": {"a": 8.574, "b": 4.354, "c": 8.711, "beta": 90.17}, "sites": [["Pb", "4e", 0.1662, 0.2488, 0.3748], ["H", "4e", 0.4685, 0.5422, 0.5211], ["Se", "4e", 0.1598, 0.7495, 0.1251]], "relaxed_in": "r²SCAN+rVV10", "before_relaxation": {"source": "a calculated one from the Alexandria database", "space_group": "P2_1/c", "cell": {"a": 8.663, "b": 4.391, "c": 8.77, "beta": 90.08}, "sites": [["Pb", "4e", 0.1622, 0.2492, 0.3743], ["H", "4e", 0.467, 0.5402, 0.5199], ["Se", "4e", 0.1644, 0.7495, 0.1251]]}}, "notes_on_the_results": {"notes": ["Through its 5 Se, Pb shares edges with 8 Pb, and corners with 4 Pb (Pb–Se–Pb 178°).", "The strongest bonds, judged by their lengths, form layers and separate H₂ groups, and the shortest contact between those is H–Se at 2.94 Å.", "No moments survive from a start with parallel spins.", "The band gap is direct, at a point near k = (0.36, 0, 0.15). Here k is in the reciprocal axes of the conventional cell."]}, "run_times": {"relaxation_and_ground_state": ["The learned potential PET-MAD, first guess at the structure, which DFT may not use (12 atoms): 13 s on 4 vCPUs (AMD EPYC).", "r²SCAN+rVV10 single point, 2 runs (12 atoms): 10 s (24 k-points) and 27 s (36 k-points, spin-polarised) on 4 vCPUs (Intel Xeon).", "r²SCAN+rVV10 relaxation, 2 runs (12 atoms): 13 s (108 k-points, 2 steps) and 15 s (36 k-points, 11 steps) on 16 vCPUs (Intel Xeon).", "r²SCAN+rVV10 single point with band energies, 3 runs (12 atoms, 36 k-points): from 7 s (bands at 43 k-points) to 16 s (bands at 86 k-points) on 16 vCPUs (Intel Xeon), summing to 30 s.", "r²SCAN+rVV10 single point with band energies (12 atoms, 36 k-points, bands at 10 k-points): 25 s on 4 vCPUs (Intel Xeon).", "r²SCAN+rVV10+SOC single point with band energies, 2 runs (12 atoms, 24 k-points): 13 s (bands at 16 k-points) and 18 s (with a search for the band edges over many further k-points) on 16 vCPUs (Intel Xeon).", "Together these used 29 vCPU-minutes."]}}